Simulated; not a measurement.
{"formula": "CuC3N7H4", "space_group": "P-1", "property": "relaxed structure and formation energy", "method": {"name": "r²SCAN+rVV10", "program": "dft", "known_error": "On molecular and organic crystals with hydrogen in our tests, none with a Hubbard U, it put 14 formation energies 0.1 eV per atom below their measured enthalpies, and made volumes 5% too small, on average. Its competing phases and elements may have used any of our builds. Put on one zero, their energies agreed within 0.13 meV per atom in nine of ten, but about one magnetic run in fifty ended in another state."}, "notes": ["The hull is built from a list of measured and predicted phases of these elements, in the same method. Most of those were relaxed by a learned potential and then loosely by DFT, which in a few left the potential's cell as it was.", "In our tests the cohesive energies of 22 transition metals missed by 0.4 eV per atom on average, and a compound carries its elements' errors in proportion.", "The formation energy leaves out zero-point energy, which matters with so much hydrogen.", "An organic compound can lie far above the hull and still keep, since its bonds change only over high barriers.", "A label such as C1 counts that element's sites, in the structure's order.", "The formation energy is relative to fcc Cu, graphite, N₂ molecules and H₂ molecules.", "Our list of phases has no other structure of this formula, so none was compared.", "r²SCAN makes azides too stable beside N₂. In our tests without dispersion, 11 metal azides all came out below their measured formation enthalpies (Gray and Waddington, 1956, Proc. R. Soc. Lond. A 235, 106), by 0.5 to 1.1 eV for each N₃ group. So an azide can seem stable though the real one would release energy by giving off N₂.", "Its gap is called direct or indirect in the zone of the magnetic cell, which is twice as large as the crystal's primitive cell and folds its bands.", "Without a U, the gap in r²SCAN+rVV10 of a compound with moments on an open d shell can be several times too narrow.", "r²SCAN+rVV10 can choose the wrong magnetic order, or give one to a crystal that really has none."], "structure": {"cell": {"a": 5.827, "b": 7.331, "c": 8.169, "alpha": 75.57, "beta": 74.93, "gamma": 82.43}, "sites": [["Cu", "2i", 0.2279, 0.4698, 0.0796], ["C", "2i", 0.1117, 0.4134, 0.6244], ["C", "2i", 0.2019, 0.3875, 0.4557], ["C", "2i", 0.4213, 0.2654, 0.4072], ["N", "2i", 0.0002, 0.312, 0.0514], ["N", "2i", 0.0552, 0.8399, 0.8574], ["N", "2i", 0.0852, 0.4767, 0.3328], ["N", "2i", 0.1142, 0.984, 0.7739], ["N", "2i", 0.4071, 0.9014, 0.1969], ["N", "2i", 0.4399, 0.7786, 0.1285], ["N", "2i", 0.4732, 0.6484, 0.0569], ["H", "2i", 0.1965, 0.3405, 0.7283], ["H", "2i", 0.3861, 0.1592, 0.3455], ["H", "2i", 0.489, 0.194, 0.5208], ["H", "2i", 0.4415, 0.6497, 0.6881]], "relaxed_in": "r²SCAN+rVV10", "before_relaxation": {"source": "a measured one from the Crystallography Open Database", "space_group": "P-1", "cell": {"a": 5.864, "b": 7.559, "c": 8.162, "alpha": 77.74, "beta": 76.99, "gamma": 83.63}, "sites": [["Cu", "2i", 0.2333, 0.4763, 0.0742], ["C", "2i", 0.0894, 0.3958, 0.6269], ["C", "2i", 0.1841, 0.3797, 0.4579], ["C", "2i", 0.3853, 0.2473, 0.412], ["N", "2i", 0.0025, 0.3196, 0.0489], ["N", "2i", 0.0456, 0.8248, 0.8564], ["N", "2i", 0.0912, 0.4858, 0.3319], ["N", "2i", 0.0954, 0.9603, 0.7714], ["N", "2i", 0.4329, 0.8946, 0.1919], ["N", "2i", 0.4561, 0.7715, 0.1289], ["N", "2i", 0.4819, 0.6386, 0.0622], ["H", "2i", 0.155, 0.3204, 0.716], ["H", "2i", 0.3361, 0.1604, 0.3552], ["H", "2i", 0.4363, 0.1821, 0.5163], ["H", "2i", 0.4845, 0.6876, 0.6656]]}}, "values": {"formation_energy_eV_per_atom": 0.237, "energy_above_hull_meV_per_atom": 400, "cohesive_energy_eV_per_atom": 4.44, "band_gap_eV": 0.92, "gap_is_direct": false, "least_direct_gap_eV": 1.02, "density_g_per_cm3": 2.06, "volume_Å3_per_atom": 10.85, "magnetic_order": "antiferromagnetic", "kind_of_order_is_decided_in_this_method": true, "net_moment_μB_per_formula_unit": 0.0, "dimensions_of_bonding": 2, "is_polar": false, "nearest_neighbours_Å": {"C–H": 1.08, "N–N": 1.14, "C–N": 1.33, "Cu–N": 1.96}, "neighbours": {"Cu": "5 N at 1.96 to 2.19 Å [distorted CuN₅ trigonal bipyramid; 2 more N at 2.85 to 2.87 Å]", "C1": "1 H at 1.08 Å, 1 N at 1.33 Å and 1 C at 1.39 Å (N–C–C 122°)", "C2": "1 N at 1.34 Å and 2 C at 1.39 and 1.48 Å", "C3": "3 H at 1.09 Å and 1 C at 1.48 Å", "N1 and N7": "1 N at 1.21 Å and 2 Cu at 1.96 to 2.19 Å", "N2 and N6": "2 N at 1.14 to 1.21 Å (177 to 180° apart)", "N3": "2 C at 1.33 and 1.34 Å (119° apart) and 1 Cu at 2.03 Å", "N4 and N5": "1 N at 1.14 to 1.15 Å", "H1, H2, H3 and H4": "1 C at 1.08 to 1.09 Å"}, "shortest_distances_of_other_pairs_Å": {"Cu–Cu": 3.14}, "lowest_mixture_of_other_formulas": [{"formula": "C3H6N6", "space_group": "P2_1/c", "share_of_atoms": 0.667, "formation_energy_eV_per_atom": -0.23}, {"formula": "N2", "space_group": "P4_2/mnm", "share_of_atoms": 0.2, "formation_energy_eV_per_atom": -0.047, "structure_is_from": "the Materials Project"}, {"formula": "C", "share_of_atoms": 0.067}, {"formula": "Cu", "share_of_atoms": 0.067}], "energy_above_that_mixture_meV_per_atom": 400}, "measured": ["Measured at 173 K: a = 5.864 Å, b = 7.559 Å, c = 8.162 Å, α = 77.74°, β = 76.99° and γ = 83.63° (Massoud et al., CrystEngComm, 2009; COD 7200416). The relaxed volume is 5.3% smaller. In the measured cell, the relaxed fractional coordinates put every atom but H within 0.26 Å of its measured place, and every H within 0.39 Å. A measured place of H is often rough, above all where it was found with X-rays, which hardly see H and put it too near the atom that it is bonded to.", "Measured: volume 11.46 Å³/atom (173 K, diffraction)."], "notes_on_the_results": {"notes": ["DFT reaches this structure both by itself and after a learned potential has taken the relaxation's first steps. No distortion of lower symmetry was looked for, except any that an order of spins or orbitals brings, so the crystal may be unstable against one.", "Its volume ends 5% smaller than in the measured structure from which it began. The calculation leaves out thermal and zero-point expansion.", "Through its 5 N, Cu shares edges with 2 Cu. That count leaves out C.", "The strongest bonds, judged by their lengths, form layers, and the shortest contact between those is N–H at 2.46 Å. Between atoms other than H it is N–N at 3.01 Å."]}, "run_times": {"relaxation_and_ground_state": ["The learned potential PET-MAD, first guess at the structure, which DFT may not use (30 atoms): 14 s on 4 vCPUs (Intel Xeon).", "r²SCAN+rVV10 single point, 26 runs: from 10 s (30 atoms, 48 k-points, spin-polarised, light settings) to 31 s (30 atoms, 144 k-points, spin-polarised) on 16 vCPUs, summing to 7.2 min.", "r²SCAN+rVV10 relaxation, 7 runs (spin-polarised): from 28 s (30 atoms, 140 k-points, 2 steps) to 1.7 min (60 atoms, 36 k-points, 14 steps) on 16 vCPUs (AMD EPYC), summing to 6.7 min.", "r²SCAN+rVV10 single point with band energies, 3 runs (60 atoms, 72 k-points, spin-polarised): from 75 s (bands at 45 k-points) to 99 s (bands at 126 k-points) on 16 vCPUs (AMD EPYC), summing to 4.4 min.", "Together these used 4.9 vCPU-hours."]}}